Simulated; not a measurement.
{"material": "amorphous Ti₀.₉Sc₀.₁O₁.₉₅ on monolayer WSe₂", "family": "amorphous insulators on monolayer channels", "design": {"channel": "WSe2", "host": "Ti", "guest": "Sc", "share": 0.1, "nitrogen": 0}, "what": "one periodic stack of amorphous Ti₀.₉Sc₀.₁O₁.₉₅ and monolayer WSe₂, with two interfaces", "formula": "Sc4Ti38W12H8O86Se24", "method": "A stack is periodic, with one perfect trigonal prismatic sheet of 12 formula units between the two faces of a film of the insulator. The film was melted and quenched alone by the learned potential PET-MAD, with every mass set to 25 u, and four hydrogens on each face, which extra anions balance (two H₂O in an oxide). Restraints kept it within 21 Å, the anions apart, and each hydrogen on an anion near its face. That potential, with D3's dispersion, laid the sheet on the film and set the stack's height. Then r²SCAN+rVV10 relaxed its atoms for up to about eight steps at Γ, and r²SCAN at one other k-point lined up the sheet and the film's middle by the potentials at their atoms. The insulator's edges are medians over 6 cells of the glass alone, which PET-MAD quenched and r²SCAN relaxed. They are from PBE0 with 1/ε∞ of exact exchange, in one snapshot of PET-MAD's zero-point and 300 K vibrations. The sheet is cut from the 2H crystal, as r²SCAN+rVV10 relaxes that. Its edges are the free sheet's in HSE06, each moved as spin–orbit coupling moves r²SCAN's. The code is our DFT code, but for the crystal, the spin–orbit shifts and the glass's ε∞, which are VASP's.", "check_against_measurements": {"summary": "This method failed its check, against 20 barriers for holes by photoemission on MoS₂ and WS₂ of one or more layers. A change of insulator was 1.31 eV off (root mean square), where 0.5 was allowed and predicting no change gives 1.28. The values were 1.0 eV off, and the worst, one each of TiO₂ and ZnO, 2.5 eV. Three changes of channel on silica were 0.95 eV off, against 0.57. Six conduction edges by internal photoemission were from 0.4 eV too low to 1.4 eV too high. These figures are from before hydrogen was tethered to the anions in the melt. The channel's gap, which the barrier for electrons subtracts, is unchecked, as are the density, the permittivity and the bonds.", "properties": {}}, "caveats": ["The barriers rest on the dipoles of the film's faces, which the potential and the assumed amount of hydrogen set, and the standard errors leave that out. The potential feels no long-range field, and nothing keeps a film unpolarised. So a stack's barriers are for the film's middle, between faces whose own can differ by 2 eV. An insulator that is grown on a sheet may meet it quite differently, and its screening of the sheet's gap isn't included.", "A stack has a gap if r²SCAN gives it over 0.3 eV at its one k-point. The others are averaged in, and the mean is unsound if they are the majority.", "By our own rule, a cell is partly crystallised if its cations' strongest Bragg peak is over half a perfect crystal's. Glassy ones have 0.15 to 0.4 of it, and some lie between.", "The hybrid's gaps of these glasses can miss those of real films by about 2 eV either way. Silica's is 9.9 eV against a measured 8.9 (Afanas'ev and Stesmans, 2000).", "The quick quench leaves defects in some films, such as molecules of water, or silicon with under four anions."], "this_stack": {"electron_barrier_ev": -0.092, "hole_barrier_ev": 3.096, "r2scan_gap_at_one_k_point_ev": 1.407}, "mean_of_all_stacks": {"electron_barrier_ev": -0.298, "hole_barrier_ev": 3.301, "percent_with_a_gap": 100.0}, "partly_crystallised": false, "strongest_bragg_peak_of_the_cations": 0.259, "closest_pair_across_without_hydrogen": {"atoms": "Se–O", "angstrom": 3.05}, "hydrogens_on_no_anion": 0, "quench_ps": 14.4, "structure_from_learned_potential": {"lattice_angstrom": [[11.424, 0.0, 0.0], [-5.712, 9.894, 0.0], [0.0, 0.0, 23.571]], "sites_fractional": [["W", 0.1727, 0.6918, 0.0611], ["Se", 0.8396, 0.3581, 0.9908], ["Se", 0.8411, 0.3591, 0.1314], ["W", 0.3394, 0.0243, 0.0619], ["Se", 0.0062, 0.6917, 0.9907], ["Se", 0.0069, 0.6906, 0.1326], ["W", 0.1728, 0.1904, 0.0616], ["Se", 0.8405, 0.8568, 0.9919], ["Se", 0.8397, 0.858, 0.1327], ["W", 0.3399, 0.5249, 0.0613], ["Se", 0.0063, 0.1906, 0.9908], ["Se", 0.0064, 0.1921, 0.1318], ["W", 0.5052, 0.8564, 0.0613], ["Se", 0.1737, 0.525, 0.9905], ["Se", 0.1729, 0.5258, 0.131], ["W", 0.5071, 0.3574, 0.0616], ["Se", 0.1727, 0.0237, 0.9913], ["Se", 0.1733, 0.025, 0.1326], ["W", 0.6734, 0.6906, 0.062], ["Se", 0.34, 0.3574, 0.9912], ["Se", 0.3401, 0.3579, 0.1314], ["W", 0.8405, 0.0241, 0.0617], ["Se", 0.5074, 0.6911, 0.991], ["Se", 0.5058, 0.6906, 0.1321], ["W", 0.673, 0.1924, 0.0619], ["Se", 0.34, 0.8583, 0.9907], ["Se", 0.3394, 0.8573, 0.1321], ["W", 0.8402, 0.5253, 0.0615], ["Se", 0.5063, 0.1906, 0.9911], ["Se", 0.5065, 0.1909, 0.1325], ["W", 0.0069, 0.8573, 0.0623], ["Se", 0.6731, 0.5244, 0.991], ["Se", 0.6732, 0.5239, 0.1325], ["W", 0.0069, 0.3587, 0.061], ["Se", 0.6726, 0.0254, 0.9923], ["Se", 0.6726, 0.0234, 0.131], ["O", 0.6569, 0.8307, 0.6439], ["Ti", 0.4959, 0.8006, 0.3288], ["O", 0.5321, 0.5606, 0.6552], ["O", 0.1287, 0.768, 0.3412], ["O", 0.7032, 0.0006, 0.7333], ["O", 0.2362, 0.6918, 0.7423], ["O", 0.7403, 0.925, 0.8794], ["Ti", 0.2527, 0.5469, 0.4611], ["Ti", 0.064, 0.8011, 0.4617], ["Ti", 0.9698, 0.2032, 0.8074], ["O", 0.5921, 0.3007, 0.5551], ["Ti", 0.4298, 0.5564, 0.5934], ["Ti", 0.524, 0.116, 0.5549], ["O", 0.0152, 0.1462, 0.5242], ["O", 0.9385, 0.6575, 0.6557], ["Ti", 0.1981, 0.4732, 0.3049], ["O", 0.4206, 0.5885, 0.4321], ["O", 0.1402, 0.0794, 0.4496], ["O", 0.3105, 0.6325, 0.6106], ["O", 0.5483, 0.1309, 0.7464], ["Ti", 0.6976, 0.4035, 0.3749], ["O", 0.251, 0.3896, 0.7378], ["O", 0.0531, 0.3024, 0.3372], ["O", 0.103, 0.4163, 0.6617], ["Ti", 0.6097, 0.1032, 0.2944], ["Ti", 0.2949, 0.9553, 0.3385], ["O", 0.4834, 0.0834, 0.476], ["Ti", 0.2551, 0.2767, 0.6892], ["O", 0.4384, 0.298, 0.706], ["O", 0.4925, 0.88, 0.8076], ["O", 0.807, 0.2447, 0.4991], ["O", 0.6445, 0.2585, 0.3292], ["O", 0.7823, 0.1402, 0.822], ["O", 0.845, 0.5463, 0.5363], ["O", 0.1201, 0.8066, 0.544], ["O", 0.2117, 0.8214, 0.6467], ["O", 0.4017, 0.8632, 0.3805], ["Ti", 0.7997, 0.5108, 0.7098], ["O", 0.7316, 0.1815, 0.2368], ["Sc", 0.2269, 0.2615, 0.5137], ["O", 0.0061, 0.6275, 0.4462], ["Ti", 0.5182, 0.3522, 0.6204], ["Ti", 0.7959, 0.9806, 0.3682], ["O", 0.787, 0.9365, 0.5322], ["O", 0.7629, 0.2, 0.6723], ["Sc", 0.2222, 0.9887, 0.5992], ["Ti", 0.9648, 0.003, 0.472], ["Ti", 0.4021, 0.432, 0.3995], ["O", 0.649, 0.0691, 0.5772], ["Ti", 0.6486, 0.7905, 0.492], ["O", 0.0093, 0.0662, 0.7848], ["O", 0.1667, 0.5407, 0.3931], ["O", 0.9517, 0.8459, 0.5025], ["O", 0.5857, 0.48, 0.3719], ["O", 0.1722, 0.9891, 0.2991], ["Ti", 0.9441, 0.7106, 0.5819], ["O", 0.4754, 0.912, 0.6736], ["O", 0.6688, 0.0256, 0.3475], ["O", 0.5305, 0.6957, 0.5471], ["Ti", 0.4095, 0.1288, 0.7084], ["O", 0.4227, 0.0123, 0.2844], ["O", 0.3749, 0.9323, 0.56], ["O", 0.6807, 0.4218, 0.6513], ["Ti", 0.8423, 0.887, 0.6115], ["O", 0.7018, 0.3989, 0.454], ["O", 0.8421, 0.7378, 0.2905], ["Ti", 0.0253, 0.985, 0.7203], ["O", 0.5627, 0.8784, 0.4664], ["O", 0.0583, 0.4428, 0.4945], ["O", 0.953, 0.2966, 0.5865], ["Ti", 0.1224, 0.4651, 0.584], ["O", 0.0669, 0.847, 0.7461], ["O", 0.3104, 0.006, 0.7787], ["Ti", 0.3306, 0.1152, 0.4523], ["O", 0.2434, 0.9102, 0.4429], ["O", 0.6934, 0.7869, 0.7874], ["O", 0.9671, 0.8254, 0.3959], ["O", 0.065, 0.5235, 0.2948], ["O", 0.6419, 0.7792, 0.3465], ["O", 0.7535, 0.3707, 0.7607], ["O", 0.9877, 0.551, 0.7341], ["O", 0.5222, 0.4652, 0.5573], ["Ti", 0.896, 0.4334, 0.4781], ["O", 0.7275, 0.6086, 0.7333], ["Ti", 0.0934, 0.7239, 0.7074], ["O", 0.3187, 0.4102, 0.3362], ["O", 0.8483, 0.0636, 0.6225], ["O", 0.7882, 0.8706, 0.4289], ["Ti", 0.6701, 0.4919, 0.512], ["O", 0.4423, 0.1399, 0.6292], ["Ti", 0.6715, 0.9371, 0.8096], ["O", 0.9017, 0.3856, 0.4026], ["Ti", 0.6462, 0.7051, 0.7047], ["O", 0.8444, 0.5591, 0.3554], ["O", 0.0176, 0.9155, 0.6118], ["O", 0.9128, 0.1194, 0.4205], ["Sc", 0.7445, 0.6855, 0.3814], ["O", 0.2657, 0.4577, 0.5389], ["O", 0.9216, 0.9878, 0.3209], ["O", 0.4847, 0.6918, 0.7302], ["O", 0.0606, 0.1581, 0.68], ["Ti", 0.4201, 0.8008, 0.7365], ["O", 0.22, 0.0752, 0.6904], ["O", 0.1978, 0.3999, 0.2361], ["Ti", 0.004, 0.8816, 0.323], ["O", 0.3668, 0.115, 0.3776], ["Ti", 0.8373, 0.138, 0.5443], ["O", 0.1988, 0.3526, 0.4392], ["O", 0.6775, 0.6312, 0.4687], ["O", 0.3185, 0.338, 0.6177], ["O", 0.2944, 0.7155, 0.496], ["O", 0.08, 0.5929, 0.5825], ["O", 0.9466, 0.2781, 0.742], ["Ti", 0.0345, 0.5902, 0.3589], ["O", 0.3917, 0.3021, 0.4549], ["Ti", 0.9487, 0.2347, 0.6622], ["O", 0.8557, 0.8686, 0.6946], ["Ti", 0.4081, 0.8879, 0.4591], ["O", 0.7824, 0.7151, 0.5866], ["O", 0.289, 0.1232, 0.5369], ["Sc", 0.1276, 0.471, 0.7488], ["O", 0.3587, 0.6532, 0.3032], ["Ti", 0.6565, 0.9937, 0.6562], ["Ti", 0.024, 0.3091, 0.4076], ["Ti", 0.2578, 0.7526, 0.5809], ["O", 0.0863, 0.3631, 0.8298], ["Ti", 0.7316, 0.2068, 0.7507], ["O", 0.5567, 0.8962, 0.2586], ["H", 0.2282, 0.3353, 0.2405], ["H", 0.795, 0.7696, 0.2667], ["H", 0.8062, 0.2697, 0.246], ["H", 0.4851, 0.8618, 0.2309], ["H", 0.3602, 0.9786, 0.8034], ["H", 0.7648, 0.7792, 0.8055], ["H", 0.7658, 0.9977, 0.906], ["H", 0.2117, 0.9378, 0.7756]]}, "structure_after_r2scan": {"lattice_angstrom": [[11.424, 0.0, 0.0], [-5.712, 9.894, 0.0], [0.0, 0.0, 23.571]], "sites_fractional": [["W", 0.1964, 0.7029, 0.0503], ["Se", 0.8634, 0.3697, 0.9796], ["Se", 0.8639, 0.3697, 0.1215], ["W", 0.364, 0.0368, 0.0508], ["Se", 0.0297, 0.703, 0.9797], ["Se", 0.0304, 0.7025, 0.1218], ["W", 0.1962, 0.2027, 0.0507], ["Se", 0.8636, 0.8678, 0.9803], ["Se", 0.8636, 0.8696, 0.122], ["W", 0.3629, 0.5364, 0.0504], ["Se", 0.03, 0.2027, 0.9796], ["Se", 0.0295, 0.2027, 0.1215], ["W", 0.5294, 0.8683, 0.0506], ["Se", 0.1964, 0.5362, 0.9792], ["Se", 0.1963, 0.5371, 0.121], ["W", 0.5297, 0.3692, 0.0507], ["Se", 0.1967, 0.036, 0.98], ["Se", 0.1971, 0.0367, 0.1217], ["W", 0.6965, 0.7026, 0.0511], ["Se", 0.3631, 0.3693, 0.9798], ["Se", 0.363, 0.3697, 0.1213], ["W", 0.8637, 0.0356, 0.0506], ["Se", 0.5304, 0.7025, 0.9796], ["Se", 0.5292, 0.7022, 0.1218], ["W", 0.6966, 0.2035, 0.0509], ["Se", 0.3633, 0.8699, 0.9797], ["Se", 0.3632, 0.8692, 0.1215], ["W", 0.8637, 0.5363, 0.0507], ["Se", 0.5301, 0.2033, 0.9798], ["Se", 0.5302, 0.2032, 0.1218], ["W", 0.0303, 0.8692, 0.0511], ["Se", 0.6966, 0.5362, 0.98], ["Se", 0.6967, 0.5357, 0.1217], ["W", 0.0302, 0.3696, 0.0504], ["Se", 0.6952, 0.0362, 0.9806], ["Se", 0.6968, 0.0353, 0.121], ["O", 0.6491, 0.8338, 0.6483], ["Ti", 0.4853, 0.8023, 0.3295], ["O", 0.5246, 0.5734, 0.6623], ["O", 0.1314, 0.7535, 0.3503], ["O", 0.7024, 0.9971, 0.7385], ["O", 0.229, 0.6825, 0.7475], ["O", 0.8404, 0.0068, 0.8642], ["Ti", 0.2405, 0.5375, 0.4655], ["Ti", 0.054, 0.7947, 0.4625], ["Ti", 0.9561, 0.1818, 0.816], ["O", 0.5834, 0.294, 0.556], ["Ti", 0.4254, 0.5534, 0.5998], ["Ti", 0.5184, 0.1099, 0.5556], ["O", 0.0082, 0.1429, 0.5279], ["O", 0.9317, 0.6583, 0.6577], ["Ti", 0.1913, 0.4688, 0.3049], ["O", 0.4094, 0.5791, 0.4373], ["O", 0.1299, 0.0739, 0.4523], ["O", 0.3049, 0.6303, 0.6131], ["O", 0.5465, 0.1377, 0.7519], ["Ti", 0.6836, 0.3992, 0.3759], ["O", 0.2499, 0.3849, 0.7416], ["O", 0.0476, 0.294, 0.338], ["O", 0.099, 0.4106, 0.6659], ["Ti", 0.5968, 0.0998, 0.2941], ["Ti", 0.2808, 0.9414, 0.3442], ["O", 0.4758, 0.0797, 0.4774], ["Ti", 0.2539, 0.2704, 0.6937], ["O", 0.434, 0.2855, 0.7077], ["O", 0.4965, 0.8884, 0.8167], ["O", 0.7951, 0.2396, 0.5041], ["O", 0.63, 0.254, 0.3302], ["O", 0.765, 0.152, 0.8239], ["O", 0.8345, 0.5399, 0.5396], ["O", 0.1107, 0.8014, 0.5468], ["O", 0.2083, 0.8174, 0.6491], ["O", 0.3957, 0.8586, 0.3862], ["Ti", 0.7928, 0.515, 0.7113], ["O", 0.7024, 0.1743, 0.232], ["Sc", 0.2182, 0.2551, 0.5164], ["O", 0.9938, 0.6195, 0.4497], ["Ti", 0.5096, 0.3404, 0.6223], ["Ti", 0.7788, 0.9781, 0.3732], ["O", 0.7821, 0.9346, 0.5357], ["O", 0.7559, 0.1952, 0.6765], ["Sc", 0.2135, 0.982, 0.6015], ["Ti", 0.9545, 0.9992, 0.4754], ["Ti", 0.3908, 0.4264, 0.4028], ["O", 0.6415, 0.0617, 0.581], ["Ti", 0.6426, 0.7853, 0.4968], ["O", 0.0205, 0.0697, 0.7815], ["O", 0.1544, 0.5268, 0.3975], ["O", 0.9432, 0.8399, 0.5033], ["O", 0.5757, 0.4791, 0.3744], ["O", 0.1561, 0.9688, 0.3023], ["Ti", 0.9338, 0.7071, 0.584], ["O", 0.4704, 0.923, 0.6831], ["O", 0.6583, 0.028, 0.3494], ["O", 0.5254, 0.6905, 0.5513], ["Ti", 0.4081, 0.1157, 0.7088], ["O", 0.4096, 0.9936, 0.2905], ["O", 0.3693, 0.9256, 0.5604], ["O", 0.6738, 0.4223, 0.6535], ["Ti", 0.8331, 0.8847, 0.6163], ["O", 0.6946, 0.3954, 0.455], ["O", 0.8221, 0.7345, 0.2953], ["Ti", 0.0252, 0.9791, 0.7206], ["O", 0.5559, 0.8738, 0.4714], ["O", 0.0497, 0.44, 0.5005], ["O", 0.9436, 0.2921, 0.5914], ["Ti", 0.1134, 0.4578, 0.588], ["O", 0.0611, 0.8384, 0.748], ["O", 0.3092, 0.9669, 0.7738], ["Ti", 0.3218, 0.1092, 0.4544], ["O", 0.2353, 0.9059, 0.446], ["O", 0.6922, 0.7932, 0.7971], ["O", 0.9575, 0.8181, 0.3947], ["O", 0.055, 0.5136, 0.2985], ["O", 0.628, 0.7798, 0.3526], ["O", 0.7498, 0.3809, 0.7644], ["O", 0.9809, 0.542, 0.7325], ["O", 0.521, 0.4643, 0.5632], ["Ti", 0.8852, 0.4241, 0.4811], ["O", 0.7211, 0.6123, 0.7365], ["Ti", 0.0901, 0.7154, 0.7097], ["O", 0.3098, 0.408, 0.3389], ["O", 0.8417, 0.0607, 0.6266], ["O", 0.7808, 0.8662, 0.4324], ["Ti", 0.6611, 0.4855, 0.5145], ["O", 0.4392, 0.1325, 0.6296], ["Ti", 0.676, 0.9532, 0.8119], ["O", 0.8957, 0.3777, 0.4064], ["Ti", 0.6437, 0.7152, 0.7129], ["O", 0.8342, 0.5507, 0.3576], ["O", 0.01, 0.9137, 0.6156], ["O", 0.9005, 0.1148, 0.4252], ["Sc", 0.7334, 0.6833, 0.3842], ["O", 0.2547, 0.4473, 0.5438], ["O", 0.9065, 0.9919, 0.3249], ["O", 0.4828, 0.7063, 0.7385], ["O", 0.0616, 0.1557, 0.6787], ["Ti", 0.4121, 0.809, 0.7467], ["O", 0.2173, 0.0664, 0.6919], ["O", 0.1991, 0.4096, 0.2347], ["Ti", 0.9849, 0.8861, 0.3239], ["O", 0.352, 0.1079, 0.3797], ["Ti", 0.8318, 0.1349, 0.5491], ["O", 0.1896, 0.3447, 0.4426], ["O", 0.6686, 0.6264, 0.4719], ["O", 0.3232, 0.3376, 0.6231], ["O", 0.2838, 0.7071, 0.499], ["O", 0.0729, 0.5882, 0.588], ["O", 0.9412, 0.2669, 0.7469], ["Ti", 0.023, 0.5785, 0.3628], ["O", 0.3841, 0.2972, 0.4582], ["Ti", 0.9456, 0.2298, 0.6676], ["O", 0.847, 0.8648, 0.6983], ["Ti", 0.401, 0.8817, 0.464], ["O", 0.7749, 0.715, 0.5886], ["O", 0.2809, 0.1185, 0.5399], ["Sc", 0.1219, 0.458, 0.7544], ["O", 0.3482, 0.6512, 0.3072], ["Ti", 0.6475, 0.9949, 0.6598], ["Ti", 0.0191, 0.3036, 0.4077], ["Ti", 0.2488, 0.745, 0.5829], ["O", 0.076, 0.3422, 0.8355], ["Ti", 0.7316, 0.219, 0.7551], ["O", 0.557, 0.8936, 0.2594], ["H", 0.2457, 0.3589, 0.2313], ["H", 0.7686, 0.7552, 0.2698], ["H", 0.7709, 0.2688, 0.2323], ["H", 0.4945, 0.8577, 0.2279], ["H", 0.3544, 0.9808, 0.8101], ["H", 0.7693, 0.7912, 0.8128], ["H", 0.8192, 0.0295, 0.9011], ["H", 0.2076, 0.9189, 0.7762]]}, "definitions": "The barrier for holes is the channel's valence edge less the insulator's, and that for electrons is the insulator's conduction edge less the channel's. By our own rule, the glass's valence edge passes over one filled level for every 20 anions, which in oxides usually puts it 0.2 to 0.7 eV under the highest, and with nitrogen can put it further. Its conduction edge passes over up to as many empty levels that are spread over fewer than ten atoms.", "run_times": ["r²SCAN and HSE06 on the channel in our DFT code, 2 runs (3 to 12 atoms): 24 to 45 s each on 16 vCPUs (AMD EPYC, Intel Xeon).", "melt, quench and vibrations of the glass with PET-MAD, 6 runs (106 atoms): 1,578 to 1,669 s each on 4 vCPUs (AMD EPYC).", "r²SCAN relaxation of the glass in our DFT code, 6 runs (106 atoms): 140 to 824 s each on 16 vCPUs (AMD EPYC, Intel Xeon).", "levels of the glass in our DFT code, once with HSE06 and twice with dielectric-dependent PBE0, 6 runs (106 atoms): 296 to 1,146 s each on 16 vCPUs (AMD EPYC, Intel Xeon).", "melt and quench of the film with PET-MAD, 16 runs (136 atoms): 1,655 to 2,268 s each on 4 vCPUs (AMD EPYC).", "relaxation of the sheet on the film with PET-MAD and D3, 16 runs (172 atoms): 374 to 688 s each on 4 vCPUs (AMD EPYC, Intel Xeon).", "r²SCAN+rVV10 relaxation of the stack in our DFT code, 16 runs (172 atoms): 77 to 213 s each on 16 vCPUs (AMD EPYC, Intel Xeon)."]}